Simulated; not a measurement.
{"formula": "TmPtGa", "space_group": "Pnma", "property": "relaxed structure and formation energy", "method": {"name": "r²SCAN", "program": "our DFT code", "known_error": "On compounds of trivalent lanthanides with 4f in the core in our tests, it missed measured volumes by 1.5% and five formation enthalpies by 0.1 eV per atom on average. Its competing phases and elements may have used one too. Put on one zero, their energies agreed within 0.13 meV per atom in nine of ten, but about one magnetic run in fifty ended in another state."}, "notes": ["A learned potential took the relaxation's first steps, and DFT finished it. No distortion of lower symmetry was looked for, except any that an order of spins or orbitals brings, so the crystal may be unstable against one.", "The values with spin–orbit coupling rest on a further run, with no atom moved. All the others leave it out. In our tests on six compounds, our DFT code and VASP differed by 0.01 eV per atom on average in the coupling's effect on the formation energy. The coupling's change in the states at the Fermi level is from a coarse mesh of k-points, which in our tests left it up to 0.06 per eV per atom off.", "The hull is built from a list of measured and predicted phases of these elements, in the same method. Most of those were relaxed by a learned potential and then loosely by DFT, which in a few left the potential's cell as it was.", "The states at the Fermi level are averaged over about 0.1 eV.", "The formation energy is relative to hcp Tm (taken without spin, though weak 5d moments would lower it by about 25 meV per atom), fcc Pt and α-Ga.", "Tm is calculated as trivalent, with its 4f electrons held in the core, so their moment and levels are left out. Its PAW file is pslibrary's, regenerated with an added f projector that was set by agreement with VASP.", "Holding 4f in the core leaves false steps in formation energy from one lanthanide to the next. The energy above the hull mostly cancels these steps. A frozen 4f shell overstates the lanthanides' contraction. In our r²SCAN tests against measured cells, insulators' volumes were typically 2% too large with Pr or Nd and 1 to 2% too small with Dy to Tm, against 0.5% too large with Y, La or Lu.", "Its values with spin–orbit coupling are our DFT code's without it, plus the changes that VASP finds in r²SCAN, since our DFT code can't add it with our PAW files that hold 4f electrons in the core."], "caution": "Some of these results are doubtful; see the notes after them.", "structure": {"cell": {"a": 6.767, "b": 4.378, "c": 7.589}, "sites": [["Tm", "4c", 0.014, 0.25, 0.1995], ["Pt", "4c", 0.2741, 0.25, 0.9023], ["Ga", "4c", 0.1738, 0.25, 0.5755]], "relaxed_in": "r²SCAN", "before_relaxation": {"source": "a calculated one from the Materials Project", "space_group": "Pnma", "cell": {"a": 6.804, "b": 4.373, "c": 7.577}, "sites": [["Tm", "4c", 0.0139, 0.25, 0.1986], ["Pt", "4c", 0.2749, 0.25, 0.9019], ["Ga", "4c", 0.1731, 0.25, 0.5754]]}}, "values": {"formation_energy_eV_per_atom": -1.236, "energy_above_hull_meV_per_atom": 0, "band_gap_eV": 0.0, "states_at_fermi_level_per_eV_per_atom": 0.45, "unenhanced_sommerfeld_coefficient_mJ_per_K2_per_mol_of_atoms": 1.06, "density_g_per_cm3": 12.81, "volume_Å3_per_atom": 18.74, "magnetic_order_without_4f_moments": "none", "formation_energy_with_spin_orbit_eV_per_atom": -1.222, "band_gap_with_spin_orbit_eV": 0.0, "states_at_fermi_level_with_spin_orbit_per_eV_per_atom": 0.41, "dimensions_of_bonding": 3, "is_polar": false, "nearest_neighbours_Å": {"Pt–Ga": 2.57, "Tm–Pt": 2.86}, "neighbours": {"Tm": "5 Pt (1 at 2.86, 2 at 3.03 and 2 at 3.04 Å), 6 Ga (3 at 3.05, 1 at 3.11 and 2 at 3.18 Å) and 2 Tm at 3.47 Å [1 more Pt at 3.43 Å]", "Pt": "4 Ga (1 at 2.57, 2 at 2.58 and 1 at 2.71 Å) and 5 Tm (1 at 2.86, 2 at 3.03 and 2 at 3.04 Å)", "Ga": "4 Pt (1 at 2.57, 2 at 2.58 and 1 at 2.71 Å) and 6 Tm (3 at 3.05, 1 at 3.11 and 2 at 3.18 Å)"}, "shortest_distances_of_other_pairs_Å": {"Ga–Ga": 3.41}, "lowest_mixture_of_other_formulas": [{"formula": "TmPtGa2", "space_group": "Cmcm", "share_of_atoms": 0.667, "formation_energy_eV_per_atom": -1.022, "structure_is_by_analogy": true}, {"formula": "TmPt", "space_group": "Pnma", "share_of_atoms": 0.333, "formation_energy_eV_per_atom": -1.453, "structure_is_from": "the Materials Project"}], "energy_above_that_mixture_meV_per_atom": -70}, "notes_on_the_results": {"notes": ["Learned potentials relaxed some other structures of this formula and put them higher, and DFT didn't calculate them, so one may still be lower. The nearest is in space group P-62m, and is estimated to lie about 25 meV per atom higher.", "The relaxed crystal is itself among the listed phases, one from the Materials Project, and the Materials Project or the COD lists a sample in its space group.", "No lower state came from starting with parallel or opposed spins."]}, "run_times": {"relaxation_and_ground_state": ["Our DFT code, r²SCAN single point, 7 runs (12 atoms): from 15 s (144 k-points, light settings) to 39 s (144 k-points, spin-polarised, light settings) on 4 vCPUs (AMD EPYC), summing to 3.0 min.", "Our DFT code, r²SCAN single point, 4 runs: from 11 s (12 atoms, 144 k-points, spin-polarised, light settings) to 20 s (24 atoms, 72 k-points, spin-polarised, light settings) on 16 vCPUs (AMD EPYC), summing to 62 s.", "Our DFT code, r²SCAN relaxation, 2 runs (12 atoms): 18 s (400 k-points, 5 steps) and 20 s (168 k-points, 7 steps) on 16 vCPUs (AMD EPYC).", "Our DFT code, r²SCAN single point with band energies (12 atoms, 210 k-points, bands at 198 k-points): 18 s on 16 vCPUs (AMD EPYC)."]}}